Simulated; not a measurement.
{"formula": "Cu3SbSe3", "space_group": "Pnma", "property": "point defect", "of": {"defect": "interstitial H"}, "method": {"name": "HSE06 supercell at one k-point, with the atoms held where r²SCAN left them after a search in PBEsol, and corrected for its size", "program": "VASP 6.6.1, with our DFT code for the band gap and the permittivities, and pydefect 0.10.1 for the correction", "known_error": "Hydrogen's levels were 0.09 eV from measured ones on average in eight semiconductors."}, "notes": ["Charges from +1 to −1 were calculated, in a supercell of 56 atoms whose images lie 10.5 Å apart. There, at one mean-value k-point, away from Γ, VASP relaxed 13 defect structures with PBEsol, and then, with r²SCAN, the best at each charge that the defect held. A relaxation stops, often at its first step in the second functional, once it is predicted to gain under 4 meV more in the first or 8 meV in the second, and that gain is counted. One that runs out of steps may have up to 50 meV left. The size correction (after Kumagai and Oba) uses a static permittivity of 12.2 to 18.9 by axis.", "Only its likeliest places were calculated, so a lower one may have been missed. Only the nearest neighbours are listed, so longer bonds may be left out.", "The remaining notes are on the crystal's structure and ground state.", "r²SCAN puts Cu's and Ag's filled d levels too high, so such a compound's gap is typically 0.6 to 1.1 eV too narrow, and can close."], "structure": {"cell": {"a": 8.017, "b": 10.604, "c": 6.829}, "sites": [["Cu", "4c", 0.209, 0.25, 0.0532], ["Cu", "8d", 0.1034, 0.0508, 0.2269], ["Sb", "4c", 0.2472, 0.25, 0.6165], ["Se", "4c", 0.0089, 0.25, 0.3555], ["Se", "8d", 0.1576, 0.0598, 0.8449]], "relaxed_in": "r²SCAN", "starting_structure": "a measured one from the Crystallography Open Database"}, "values": {"host_band_gap_eV": 1.32, "stable_charges": [1, -1], "transition_levels": [{"charges": "+1/-1", "above_valence_band_eV": 0.46, "below_conduction_band_eV": 0.86}]}, "ground_state": {"method": "r²SCAN", "program": "our DFT code", "energy_above_hull_meV_per_atom": 31, "magnetic_order": "none"}, "notes_on_the_results": {"notes": ["VASP then ran HSE06 on two of the defect's structures and on the perfect cell, with the atoms held. Those are the states that were stable in r²SCAN or might become so, and the hybrid hasn't tested any other charge. The valence-band top is the perfect cell's highest level, moved by r²SCAN's step from its k-point to the true top, and the gap of 1.3 eV is HSE06's by our DFT code. These values leave out spin–orbit coupling, which narrows the ground state's gap by 0.03 eV.", "As the Fermi level rises through the gap, the defect's charge goes from +1 to −1. (+1/−1) lies 0.46 eV above the valence-band top and 0.86 eV below the conduction-band bottom. It takes more than one electron at once (negative U), and there the charge 0 lies 0.43 eV higher by a hydrogen-like estimate.", "Counting from the valence-band top, the study from r²SCAN's energies, in the same gap, has (+1/−1) at 0.55 eV.", "At a charge of +1, it has 1 Se at 1.53 Å and 1 Cu at 1.83 Å. At a charge of −1, it has 1 Sb at 1.79 Å."]}, "run_times": {"this_property": ["Our DFT code, HSE06 single point with band energies (28 atoms, 36 k-points, bands at 4 k-points): 9.9 min on 32 vCPUs (AMD EPYC).", "Our DFT code, r²SCAN single point with band energies (28 atoms, 54 k-points, bands at 4 k-points): 16 s on 16 vCPUs (AMD EPYC).", "Our DFT code, r²SCAN DFPT Γ-point phonons, permittivity and Born charges with their ground state (28 atoms, 54 k-points, further k-points of its own for the field's response): 7.7 min on 16 vCPUs (AMD EPYC).", "pydefect, finite-size charge corrections, 15 runs: 2 to 3 s each on 4 vCPUs (Intel Xeon), summing to 39 s.", "Its runs, timed or not, include those on the perfect crystal, and the semilocal search for the defect's structures."]}}